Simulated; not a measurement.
{"formula": "La2AcHg", "space_group": "P4/mmm", "property": "barrier to an atom's migration", "of": {"atom": "La", "mechanism": "interstitial", "path": "the easiest"}, "method": {"name": "a search for hops in the learned potential PET-MAD, which gave no path to be calculated in r²SCAN", "program": "UPET 0.3.1 and ASE 3.30", "known_error": "For self-interstitials in our tests, plain r²SCAN was within 0.06 eV of the measured barrier in four pure metals, and 0.8 eV above it in platinum."}, "notes": ["Within one search, any second potential only recalculates the energies, with no atom moved, and its figures aren't given here.", "The values leave out spin–orbit coupling."], "structure": {"cell": {"a": 3.917, "c": 9.029}, "sites": [["La", "2g", 0, 0, 0.2875], ["Ac", "1c", 0.5, 0.5, 0], ["Hg", "1d", 0.5, 0.5, 0.5]], "relaxed_in": "r²SCAN", "starting_structure": "a calculated one from the Alexandria database"}, "values": {"barrier_eV": null}, "ground_state": {"method": "r²SCAN", "program": "dft", "energy_above_hull_meV_per_atom": 36, "magnetic_order": "none"}, "notes_on_the_results": {"notes": ["No barrier is given, since the perfect crystal is unstable in the learned potential PET-MAD: relaxed from small random shifts, its atoms end up to 0.5 Å from their sites, and its energy falls by 9 meV per atom, which is too far for the search to follow hops between those sites. That rests on structures that the potential relaxed and DFT didn't."]}, "run_times": {"this_property": ["The learned potential PET-MAD, relaxations and nudged elastic bands for an interstitial's hops, unfinished (65 atoms): 36 s on 16 vCPUs (AMD EPYC)."]}}